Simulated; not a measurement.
{"formula": "K2PtSe2", "space_group": "Immm", "property": "large polarons", "method": {"name": "r²SCAN+rVV10, by Fröhlich's model and Feynman's solution of it, from the band masses, the Born charges and the vibrations at Γ, with the response to a field in r²SCAN", "program": "dft", "known_error": "In our tests on six simple semiconductors and halides, the electrons' coupling lay within 20% of the value that follows from measurements in five (listed by Devreese, arXiv:cond-mat/0004497) and was half of it in CuCl (whose measured phonon we took from memory), and holes, edges of d or f bands and compounds of Pb, Bi or Po weren't tested."}, "notes": ["Spin–orbit coupling is left out. Where an edge is made of the levels of Pt or Se, other than s levels, it can change that carrier's mass severalfold, and the other values change with the mass.", "Masses are in electron masses, at the polar phonons' energy from each band edge, and α is the Fröhlich coupling. The model leaves out short-range forces, which can trap a carrier whatever its α.", "Here k is in the reciprocal vectors of the cell that is given.", "The remaining notes are on the crystal's structure and ground state.", "The gap in r²SCAN+rVV10 is typically 20 to 30% too narrow, by our tests."], "caution": "Some of these results are doubtful; see the notes after them.", "values": {"electron_frohlich_coupling": 1.61, "electron_polaron_binding_meV": 32, "electron_polaron_mass_m_e": 0.75, "hole_frohlich_coupling": 2.76, "hole_polaron_binding_meV": 55, "hole_polaron_mass_m_e": 3.2, "mean_longitudinal_polar_phonon_meV": 19}, "structure": {"cell": {"a": 3.749, "b": 7.329, "c": 9.604}, "sites": [["K", "4i", 0, 0, 0.3007], ["Pt", "2b", 0, 0.5, 0.5], ["Se", "4g", 0, 0.2229, 0]], "relaxed_in": "r²SCAN+rVV10", "starting_structure": "a calculated one from the Materials Project"}, "ground_state": {"method": "r²SCAN+rVV10", "program": "dft", "energy_above_hull_meV_per_atom": 0, "magnetic_order": "none"}, "notes_on_the_results": {"notes": ["ε∞ is 5.56 and ε₀ is 8.61, and 1/ε∞ − 1/ε₀, as a mean over directions, is 0.0679. The longitudinal polar modes that screen most lie between 13 and 28 meV.", "Electrons, at a point near k = (0.26, 0.5, 0.01): the conductivity mass is 0.52, and α uses ⟨√m⟩² = 0.67. Summed over the polar modes, α is 1.61, and with a mean phonon of 19 meV the length √(ħ/2mω) is 17.2 Å. The polaron is bound by 31.8 meV, and its mass is 0.75. With the band's anisotropy, the coupling is taken to add to the polaron's mass as α = 1.97 would in a round band. By direction and band, the masses run from about 0.31 to 5.3 or more, so one mass stands for them only roughly.", "Holes, at the zone-boundary point k = (0, 0, 1): the conductivity mass is 1.6, and α uses ⟨√m⟩² = 2.0. Summed over the polar modes, α is 2.76, and with a mean phonon of 19 meV the length √(ħ/2mω) is 10.0 Å. The polaron is bound by 55.0 meV, and its mass is 3.2. With the band's anisotropy, the coupling is taken to add to the polaron's mass as α = 3.22 would in a round band. By direction and band, the masses run from about 0.99 to 12 or more, so one mass stands for them only roughly. Another valley at a point near k = (0.46, 0, 0), 0.08 eV further from the gap, is left out.", "With so narrow a calculated gap, ε∞ and a light band's mass can be far off, and the polarons' values with them.", "The remaining notes are on the crystal's structure and ground state.", "Learned potentials relaxed some other structures of this formula and put them higher, and DFT didn't calculate them, so one may still be lower."]}, "run_times": {"this_property": ["r²SCAN+rVV10 finite-difference Γ-point phonons with their ground state (5 atoms, 135 k-points): 30 s on 4 vCPUs (AMD EPYC 9R45).", "r²SCAN DFPT permittivity and Born charges with their ground state (5 atoms, 135 k-points, further k-points of its own for the field's response): 57 s on 4 vCPUs (AMD EPYC).", "r²SCAN+rVV10 single point with band energies (5 atoms, 72 k-points, bands at 393 k-points): 18 s on 16 vCPUs (AMD EPYC).", "r²SCAN+rVV10 single point with band energies, 5 runs (5 atoms, 72 k-points): from 11 s (bands at 1 k-point) to 22 s (bands at 70 k-points) on 4 vCPUs (Intel Xeon), summing to 89 s.", "Together these used 17 vCPU-minutes."]}}